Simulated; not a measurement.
{"material": "ZrO2 with Gd on 3.12% of the cation sites and F on 1.56% of the anion sites, stress-free", "series": ["Fluorite oxides with 1 Gd on cation sites and 1 F on anion sites, in a cell of 32 formula units, stress-free: the host changes", "ZrO2 with 1 X on cation sites and 1 F on anion sites, in a cell of 32 formula units, stress-free: the element X changes", "ZrO2 with n Gd on cation sites and n F on anion sites, in a cell of 32 formula units, stress-free: the number n changes"], "method": "Plane-wave PAW DFT in our DFT code, with static nuclei, in a neutral periodic cell of 32 formula units, Zr31GdO63F. Structures were searched with the learned potential PET-MAD, which also proposed the steps, and relaxed on r²SCAN+rVV10's forces at the k-point (¼, ¼, ¼). Values in r²SCAN, PBEsol and LDA are each relaxed again in that functional, on its own lattice, and HSE06's are single points on the r²SCAN+rVV10 structures. Energies, gaps and charges are taken on four k-points that include Γ, after a search for lower electronic states, which also tries spin in the main method, and in the others if the gap is narrow. A gap is between the last filled and the first empty level there, a defect's included. The smooth cutoff is centred at 570 eV, or 510 eV in HSE06. The cell's edges are free and its angles held. The polar phase's long axis is a, its polar and spacer layers alternate along b, and its polar axis is c. Space groups are those of the pure oxides. The starting state was tested for a plateau by relaxing its atoms further, towards 0.001 eV/Å, and then its cell if they moved, and any fall of over 0.5 meV per formula unit was kept. The reversed states and any minimum on a route weren't tested so. The cations are in one fixed quasi-random arrangement. The 4f shell of Gd is held in the core. Coordinations are Hoppe's effective ones, with their weighted bond lengths. The dopants' and vacancies' sites aren't searched again in the reversed state, so it can differ in energy. Uniform reversal is a climbing elastic band on which the rows of anions along c are held in step, as is the ions' net shift along a and b. The atoms are otherwise free. A barrier is its top over the starting state. That top wasn't tested for a second unstable direction, so a lower way may lie beside it. The polarisation is half the charge that a reversal moves along c, by Berry phases. Those phases, and the images' and the reversed state's energies, are at (¼, ¼, ¼). The steepest slope is the field along c at which the band's own path would run downhill throughout. Nothing is relaxed in a field, so it only estimates the intrinsic coercive field. Real films switch by nuclei and moving walls, at lower fields. The free path holds no atoms, and its barrier depends on the cell's size. It was searched with PET-MAD, on which its way between the saddles rests. The other methods have only the saddle that is highest in the main one.", "known_errors": ["The checks against measurements give mean differences, for r²SCAN+rVV10 unless another method is named. Our marks were set beforehand. A value's is in brackets, and changes between compositions or stresses have to be within 50% of their size, with 80% going the right way.", "The polarisation by the tetragonal route, against spontaneous ones inferred from Y-doped HfO2 films: 12% off on 3 values (mark 20%). This met our marks.", "That polarisation, against √3 times the remanent one of (111) HfO2 films with Ce, Y or Zr: 2.1 times as large on 5 values (mark 20%); the changes are 46% off; 2 of 2 go the right way. This missed our marks. A remanent value counts only the part of a film that is polar and switches.", "The steepest slope of a uniform reversal's energy against its polarisation, on the route where it's least, against the coercive fields along c of (111) HfO2 films with Ce, Y or Zr: 7.7 times as large on 5 values (mark 50%). This missed our marks. Films switch by nuclei and moving walls.", "Barriers have no measured values. Other dopants weren't checked, nor the effects of vacancies or strain.", "VASP's r²SCAN+rVV10 differs by 4% on 22 barriers (of 74 meV per formula unit on average).", "In undoped crystals, on 24 barriers (of 106 meV per formula unit on average), the differences from the RPA are 5% for r²SCAN+rVV10, 7% for r²SCAN, 5% for PBEsol, 9% for LDA and 12% for HSE06.", "The free path is searched twice, the second time harder, and the lower sound one is kept. ", "Our DFT code warns that the Berry phases' mesh is coarse, but 2×2×4 k-points changed 15 polarisations by 0.3% at most.", "Another quasi-random arrangement of the dopants changed 48 uniform barriers by 11% on average, and 37 meV per formula unit at most."], "starting_state": {"r²SCAN+rVV10": {"a_b_c_A": [5.281, 5.073, 5.098], "volume_per_cation_site_A3": 34.15, "by_element": {"Gd": {"coordination": 6.9, "bond_A": 2.28, "bader_charge_e": 2.22}, "Zr": {"coordination": 6.7, "bond_A": 2.147, "bader_charge_e": 2.69}, "O": {"coordination": 3.4, "bond_A": 2.148, "bader_charge_e": -1.35}, "F": {"coordination": 3.0, "bond_A": 2.216, "bader_charge_e": -0.82}}, "mean_anion_shifts_from_fluorite_A": {"tetragonal_along_a": 0.358, "polar_along_c": 0.287, "antipolar_along_c": 0.281}}, "gap_eV": {"r²SCAN+rVV10": 4.41, "HSE06": 5.53}}, "uniform_reversal": {"by the tetragonal structure": {"motion": "The threefold oxygens go back through their fluorite sites, and the same layers end polar.", "barrier_meV_per_formula_unit": {"r²SCAN+rVV10": 40.7, "r²SCAN": 39.6, "PBEsol": 39.9, "LDA": 37.0, "HSE06": 39.4}, "polarisation_uC_per_cm2": {"r²SCAN+rVV10": 51.7, "r²SCAN": 49.7, "PBEsol": 52.4, "LDA": 54.3}, "steepest_slope_as_a_field_there_and_back_MV_per_cm": {"r²SCAN+rVV10": [10.2, 10.2], "r²SCAN": [9.7, 9.7], "PBEsol": [10.0, 10.0], "LDA": [10.0, 10.2]}, "reversed_state's_energy_meV_per_formula_unit": {"r²SCAN+rVV10": 2.9, "r²SCAN": 2.7, "PBEsol": 2.5, "LDA": 2.8}, "r²SCAN+rVV10": {"tetragonal_minimum": "yes", "anions'_mean_travel_against_the_cations_A": 0.57, "effective_charge_of_an_anion_over_that_travel_e": -1.93, "images": {"charge_switched_uC_per_cm2": [0.0, 7.0, 13.9, 21.1, 29.4, 38.8, 51.3, 64.6, 75.3, 82.5, 89.5, 96.4, 103.5], "energy_meV_per_formula_unit": [0.0, 6.0, 19.8, 33.5, 38.9, 33.8, 27.5, 34.3, 40.7, 36.1, 23.2, 9.2, 2.9], "largest_force_left_eV_per_A": 0.08}}, "top": {"r²SCAN+rVV10": {"a_b_c_A": [5.252, 5.101, 5.109], "volume_per_cation_site_A3": 34.22, "by_element": {"Gd": {"coordination": 7.2, "bond_A": 2.298, "bader_charge_e": 2.23}, "Zr": {"coordination": 6.3, "bond_A": 2.138, "bader_charge_e": 2.69}, "O": {"coordination": 3.2, "bond_A": 2.141, "bader_charge_e": -1.35}, "F": {"coordination": 2.9, "bond_A": 2.228, "bader_charge_e": -0.82}}, "mean_anion_shifts_from_fluorite_A": {"tetragonal_along_a": 0.302, "polar_along_c": -0.12, "antipolar_along_c": -0.09}}, "gap_eV": {"r²SCAN+rVV10": 4.67, "HSE06": 5.8}}}, "with the layers changing roles": {"motion": "The spacer layers turn polar as the polar ones turn into spacers. Halfway is the Pbcn structure, or the tetragonal one where the antipolar shift vanishes.", "barrier_meV_per_formula_unit": {"r²SCAN+rVV10": 47.5, "r²SCAN": 45.7, "PBEsol": 46.7, "HSE06": 45.6}, "polarisation_uC_per_cm2": {"r²SCAN+rVV10": 52.2, "r²SCAN": 50.0, "PBEsol": 52.8, "LDA": 54.8}, "steepest_slope_as_a_field_there_and_back_MV_per_cm": {"r²SCAN+rVV10": [10.1, 8.4], "r²SCAN": [10.1, 8.0], "PBEsol": [10.8, 8.1], "LDA": [9.9, 8.4]}, "reversed_state's_energy_meV_per_formula_unit": {"r²SCAN+rVV10": 15.3, "r²SCAN": 15.1, "PBEsol": 15.8, "LDA": 16.4}, "antipolar_shift_near_halfway_A": {"r²SCAN+rVV10": 0.01, "r²SCAN": 0.0, "PBEsol": 0.01, "LDA": 0.03}, "r²SCAN+rVV10": {"anions'_mean_travel_against_the_cations_A": 0.57, "effective_charge_of_an_anion_over_that_travel_e": -1.95, "images": {"charge_switched_uC_per_cm2": [0.0, 0.8, 1.3, 3.8, 5.4, 8.5, 12.7, 21.5, 29.8, 58.2, 77.6, 90.7, 104.4], "energy_meV_per_formula_unit": [0.0, 0.1, 0.2, 2.0, 3.7, 8.8, 17.6, 34.2, 39.5, 30.3, 47.4, 32.8, 15.3], "largest_force_left_eV_per_A": 0.06}}, "top": {"r²SCAN+rVV10": {"a_b_c_A": [5.258, 5.103, 5.11], "volume_per_cation_site_A3": 34.27, "by_element": {"Gd": {"coordination": 7.1, "bond_A": 2.296, "bader_charge_e": 2.23}, "Zr": {"coordination": 6.3, "bond_A": 2.137, "bader_charge_e": 2.69}, "O": {"coordination": 3.2, "bond_A": 2.139, "bader_charge_e": -1.35}, "F": {"coordination": 3.6, "bond_A": 2.293, "bader_charge_e": -0.82}}, "mean_anion_shifts_from_fluorite_A": {"tetragonal_along_a": 0.308, "polar_along_c": -0.131, "antipolar_along_c": 0.103}}, "gap_eV": {"r²SCAN+rVV10": 4.65, "HSE06": 5.77}}}, "across the cation planes": {"motion": "The threefold oxygens go on through a plane of cations, by the Pbcm structure. That moves charge the opposite way to the other two routes.", "barrier_meV_per_formula_unit": {"r²SCAN+rVV10": 126.8, "r²SCAN": 139.4, "PBEsol": 132.7, "LDA": 129.8, "HSE06": 160.2}, "polarisation_uC_per_cm2": {"r²SCAN+rVV10": 65.4, "r²SCAN": 66.9, "PBEsol": 65.3, "LDA": 65.3}, "steepest_slope_as_a_field_there_and_back_MV_per_cm": {"r²SCAN+rVV10": [13.5, 13.5], "r²SCAN": [14.3, 14.3], "PBEsol": [14.3, 14.2], "LDA": [14.2, 14.3]}, "reversed_state's_energy_meV_per_formula_unit": {"r²SCAN+rVV10": -0.1, "r²SCAN": -0.1, "PBEsol": -0.1, "LDA": -0.1}, "r²SCAN+rVV10": {"anions'_mean_travel_against_the_cations_A": 0.702, "effective_charge_of_an_anion_over_that_travel_e": -1.99, "images": {"charge_switched_uC_per_cm2": [0.0, 8.5, 19.1, 32.8, 48.6, 65.3, 82.4, 98.0, 111.6, 122.2, 130.7], "energy_meV_per_formula_unit": [0.0, 8.2, 32.9, 72.0, 110.3, 126.6, 109.9, 71.7, 32.8, 8.0, -0.1], "largest_force_left_eV_per_A": 0.03}}, "top": {"r²SCAN+rVV10": {"a_b_c_A": [5.309, 5.02, 4.998], "volume_per_cation_site_A3": 33.3, "by_element": {"Gd": {"coordination": 6.8, "bond_A": 2.283, "bader_charge_e": 2.22}, "Zr": {"coordination": 6.1, "bond_A": 2.126, "bader_charge_e": 2.68}, "O": {"coordination": 3.0, "bond_A": 2.114, "bader_charge_e": -1.34}, "F": {"coordination": 2.5, "bond_A": 2.232, "bader_charge_e": -0.82}}, "mean_anion_shifts_from_fluorite_A": {"tetragonal_along_a": 0.372, "polar_along_c": 0.625, "antipolar_along_c": 0.625}}, "gap_eV": {"r²SCAN+rVV10": 4.5, "HSE06": 5.51}}}}, "easiest_uniform_route": {"r²SCAN+rVV10": "by the tetragonal structure", "r²SCAN": "by the tetragonal structure", "PBEsol": "by the tetragonal structure", "LDA": "by the tetragonal structure", "HSE06": "by the tetragonal structure"}, "lowest_free_path_found": {"search": "PET-MAD relaxed 14 paths, towards 3 reversed states. The one that was kept, by its r²SCAN+rVV10 top, began as the route by the tetragonal structure, taken as a moving front. It has 2 high summits in PET-MAD, of which r²SCAN+rVV10 refined 1.", "barrier_meV_per_formula_unit": {"r²SCAN+rVV10": 39.3, "r²SCAN": 38.5, "PBEsol": 38.4, "LDA": 34.6, "HSE06": 38.3}, "note": "Its rows of oxygen are in step at its top, as at a saddle of uniform reversal, though a single atom can lead the motion there.", "r²SCAN+rVV10": {"barrier_eV_per_cell": 1.26, "rows_of_oxygen_at_the_top": {"under a fifth of the way": 0, "on their way": 8, "over four fifths of the way": 0}}, "top": {"r²SCAN+rVV10": {"a_b_c_A": [5.25, 5.1, 5.11], "volume_per_cation_site_A3": 34.2, "by_element": {"Gd": {"coordination": 7.4, "bond_A": 2.31, "bader_charge_e": 2.23}, "Zr": {"coordination": 6.4, "bond_A": 2.139, "bader_charge_e": 2.69}, "O": {"coordination": 3.2, "bond_A": 2.142, "bader_charge_e": -1.35}, "F": {"coordination": 2.9, "bond_A": 2.223, "bader_charge_e": -0.82}}, "mean_anion_shifts_from_fluorite_A": {"tetragonal_along_a": 0.301, "polar_along_c": -0.116, "antipolar_along_c": -0.088}}, "gap_eV": {"r²SCAN+rVV10": 4.66, "HSE06": 5.8}}}, "changes": {"from": "ZrO2, stress-free", "the barrier to uniform reversal by the tetragonal structure, in meV per formula unit": {"r²SCAN+rVV10": -1.5, "r²SCAN": -1.2, "PBEsol": -1.6, "LDA": -2.0, "HSE06": -1.7, "methods_agree_on_the_sign": "too close to tell"}, "the barrier to uniform reversal with the layers changing roles, in meV per formula unit": "Not compared, as the two cases' bands pass by different structures halfway.", "the barrier to uniform reversal across the cation planes, in meV per formula unit": {"r²SCAN+rVV10": -2.3, "r²SCAN": -3.0, "PBEsol": -2.1, "LDA": -0.9, "HSE06": -3.6, "methods_agree_on_the_sign": "too close to tell"}, "the barrier on the lowest free path found, in meV per formula unit": {"r²SCAN+rVV10": -2.9, "r²SCAN": -2.3, "PBEsol": -3.2, "LDA": -3.7, "HSE06": -2.6, "methods_agree_on_the_sign": "yes"}, "the polarisation that reverses by the tetragonal structure, in μC/cm²": {"r²SCAN+rVV10": -2.0, "r²SCAN": -2.0, "PBEsol": -2.1, "LDA": -2.1, "methods_agree_on_the_sign": "yes"}, "the polarisation that reverses across the cation planes, in μC/cm²": {"r²SCAN+rVV10": -1.1, "r²SCAN": -0.9, "PBEsol": -0.9, "LDA": -0.8, "methods_agree_on_the_sign": "yes"}}, "r²SCAN+rVV10_structure_at_the_top_by_the_tetragonal_structure": {"cell_A": [[10.503, 0.0, 0.0], [0.0, 10.203, 0.0], [0.0, 0.0, 10.218]], "fractional_positions": {"Gd": "0.0002 0.0059 0.0288", "Zr": "0.9936 0.0021 0.5273; 0.0069 0.2446 0.2771; 0.0067 0.2485 0.7753; 0.9950 0.5021 0.0270; 0.9950 0.4982 0.5214; 0.0052 0.7473 0.2769; 0.0151 0.7342 0.7685; 0.2552 0.0001 0.2756; 0.2585 0.0070 0.7796; 0.2446 0.2494 0.0254; 0.2433 0.2472 0.5272; 0.2556 0.5036 0.2783; 0.2616 0.5053 0.7798; 0.2433 0.7469 0.0296; 0.2453 0.7514 0.5267; 0.4944 0.0041 0.0276; 0.4911 0.0051 0.5265; 0.5034 0.2466 0.2768; 0.5082 0.2505 0.7765; 0.4930 0.5039 0.0297; 0.4928 0.5045 0.5271; 0.5056 0.7474 0.2784; 0.5118 0.7484 0.7785; 0.7559 0.0031 0.2762; 0.7494 0.0087 0.7690; 0.7426 0.2441 0.0274; 0.7452 0.2506 0.5234; 0.7559 0.5009 0.2760; 0.7585 0.5044 0.7772; 0.7405 0.7422 0.0317; 0.7457 0.7495 0.5241", "O": "0.1501 0.1225 0.1526; 0.1015 0.1178 0.3985; 0.1477 0.1134 0.6443; 0.1140 0.1286 0.8911; 0.0853 0.3593 0.1310; 0.1581 0.3658 0.3846; 0.0884 0.3597 0.6299; 0.1634 0.3702 0.8845; 0.1466 0.6105 0.1456; 0.1026 0.6186 0.3980; 0.1496 0.6175 0.6499; 0.1085 0.6187 0.8989; 0.1017 0.8549 0.1429; 0.1595 0.8658 0.3867; 0.0872 0.8580 0.6299; 0.1606 0.8652 0.8831; 0.3966 0.1334 0.1485; 0.3511 0.1317 0.3986; 0.3969 0.1363 0.6489; 0.3578 0.1353 0.9003; 0.3379 0.3903 0.1313; 0.4097 0.3878 0.3817; 0.3379 0.3905 0.6309; 0.4139 0.3908 0.8810; 0.3950 0.6340 0.1503; 0.3521 0.6325 0.3997; 0.4007 0.6362 0.6496; 0.3579 0.6355 0.9002; 0.3425 0.8899 0.1296; 0.4089 0.8863 0.3829; 0.3370 0.8926 0.6300; 0.4158 0.8915 0.8778; 0.6438 0.1115 0.1450; 0.6014 0.1164 0.3954; 0.6450 0.1232 0.6448; 0.6032 0.1173 0.8950; 0.5864 0.3579 0.1297; 0.6591 0.3616 0.3801; 0.5896 0.3673 0.6322; 0.6650 0.3614 0.8797; 0.6431 0.6133 0.1510; 0.6022 0.6177 0.3998; 0.6509 0.6232 0.6507; 0.6065 0.6166 0.9013; 0.5876 0.8571 0.1293; 0.6591 0.8617 0.3809; 0.5896 0.8694 0.6345; 0.6709 0.8619 0.8819; 0.8863 0.1413 0.1575; 0.8517 0.1261 0.4046; 0.8970 0.1320 0.6503; 0.8513 0.1322 0.8957; 0.8345 0.3943 0.1234; 0.9068 0.3824 0.3810; 0.8387 0.3887 0.6295; 0.9152 0.3932 0.8759; 0.8962 0.6317 0.1493; 0.8516 0.6277 0.3995; 0.9012 0.6293 0.6456; 0.8576 0.6398 0.8967; 0.8387 0.8817 0.1343; 0.9086 0.8828 0.3847; 0.8373 0.8892 0.6309", "F": "0.9133 0.8869 0.8647"}}, "run_times": ["tighter r²SCAN+rVV10 relaxations of the phases in our DFT code, 4 runs (96 atoms): 78 to 139 s each on 8 vCPUs (Intel Xeon).", "one route's r²SCAN+rVV10 relaxations and elastic bands in our DFT code, with starts and steps from PET-MAD, 3 runs (96 atoms): 938 to 4,096 s each on 8 vCPUs (Intel Xeon).", "a search for paths with PET-MAD, and its r²SCAN+rVV10 saddles in our DFT code, 2 runs (96 atoms): 918 to 1,379 s each on 16 vCPUs (AMD EPYC).", "r²SCAN+rVV10 single points in our DFT code, with a search for lower electronic states and Bader charges (96 atoms): 1,893 s on 8 vCPUs (Intel Xeon).", "the phases, bands and saddle relaxed again in r²SCAN, in our DFT code, with steps from PET-MAD (96 atoms): 1,576 s on 8 vCPUs (Intel Xeon).", "tighter r²SCAN relaxations of the phases in our DFT code (96 atoms): 234 s on 8 vCPUs (AMD EPYC).", "r²SCAN single points in our DFT code, with a search for lower electronic states (96 atoms): 665 s on 8 vCPUs (AMD EPYC).", "the phases, bands and saddle relaxed again in PBEsol, in our DFT code, with steps from PET-MAD (96 atoms): 1,442 s on 8 vCPUs (Intel Xeon).", "tighter PBEsol relaxations of the phases in our DFT code (96 atoms): 288 s on 8 vCPUs (Intel Xeon).", "PBEsol single points in our DFT code, with a search for lower electronic states (96 atoms): 518 s on 8 vCPUs (AMD EPYC).", "the phases, bands and saddle relaxed again in LDA, in our DFT code, with steps from PET-MAD (96 atoms): 1,065 s on 8 vCPUs (Intel Xeon).", "tighter LDA relaxations of the phases in our DFT code (96 atoms): 234 s on 8 vCPUs (Intel Xeon).", "LDA single points in our DFT code, with a search for lower electronic states (96 atoms): 889 s on 8 vCPUs (Intel Xeon).", "HSE06 single points in our DFT code, with a search for lower electronic states (96 atoms): 3,971 s on 16 vCPUs (AMD EPYC).", "r²SCAN+rVV10 single points in our DFT code, with a search for lower electronic states and Berry phases (96 atoms): 4,019 s on 8 vCPUs (Intel Xeon).", "r²SCAN single points in our DFT code, with a search for lower electronic states and Berry phases (96 atoms): 1,739 s on 8 vCPUs (AMD EPYC).", "PBEsol single points in our DFT code, with a search for lower electronic states and Berry phases (96 atoms): 1,343 s on 8 vCPUs (Intel Xeon).", "LDA single points in our DFT code, with a search for lower electronic states and Berry phases (96 atoms): 2,665 s on 8 vCPUs (Intel Xeon)."]}